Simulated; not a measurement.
{"film": "amorphous In–Ga–Zn oxide (In:Ga:Zn = 3:2:1)", "atoms_in_a_cell": {"In": 36, "Ga": 24, "Zn": 12, "O": 102}, "method": "Plane-wave PAW calculations in our DFT code, on periodic amorphous cells of about 72 metal atoms, which a learned potential quenched and r²SCAN relaxed. The other methods are single points there, and the nuclei are at rest. DD-PBE0 has 1/ε∞ of exact exchange, and HISS is a double range-separated hybrid. DD-RSH-CAM has Thomas and Fermi's range here, counting the d shells, which isn't fitted to ε(q) as the published method's is. In the gaps that share is 0.267 and that range 1.28 Å⁻¹, while for ε∞ DD-PBE0's share is 1.11 over r²SCAN's ε∞ of the cell. The structures are from the one k-point (¼, ¼, ¼), and the levels and masses from a 2×2×2 mesh that includes Γ. Permittivities are by perturbation theory, with the field on a shifted 2×2×2 mesh. The middle of the smooth cutoff is at 540 eV, or 510 in the hybrids and 570 in TASK, and the ageing's trials were at 330.", "film's_making": "The film is modelled by 8 cubic, periodic and stoichiometric cells of 174 atoms, with no surface and no hydrogen of their own. A learned potential cooled each from a melt, at 10 K/ps from 1,900 to 700 K, at no pressure. r²SCAN relaxed the cells to zero pressure, though a cube keeps a shear stress of about 1 GPa, and aged them: it put a vacancy (neutral, and +2) or a proton at each O, or a hydride beside each metal atom, relaxed, undid that and relaxed again, and kept any form that was over 0.04 eV lower with no O–O or metal–metal bond. A wider search can still find lower ones. A sputtered or ALD film isn't made so, and its structure may differ.", "definitions": "The gap is from the highest filled level to the lowest empty one. The former is a localised tail state, so it isn't a Tauc gap. An edge's zero is the electrostatic potential within 0.5 Å of the O nuclei, less the free atom's, as a mean. It depends on the PAW datasets, so only changes between films in one method mean anything. Those aren't band offsets, since the zero moves with O's neighbours, as a core level does. The mass is the mean of three at the conduction band's minimum, with no carriers. The ions' part is harmonic and at fixed strain, and one soft mode can raise it greatly, so a film's is its cells' median. A metal atom is bonded to each O within 2.65 Å for In, 2.4 for Ga and 2.5 for Zn. The number of atoms that a state is spread over is the inverse of the sum of their shares' squares. Bragg strength is the mean of the three largest |⟨exp(ik·r)⟩|², and crystal-like atoms are counted by Steinhardt's q₆, each for the more ordered of the cations and the anions. A cell that passed 0.35 or 25% was dropped.", "known_errors": "In one cell of InGaZnO₄, Γ alone gave gaps within 0.05 eV (1.1%) of this mesh's in r²SCAN, TASK, HSE06, PBE0, DD-RSH-CAM and G₀W₀, and finer meshes raised r²SCAN's ε∞ by 0.4%. G₀W₀'s gap there, at Γ, was 21% wider from HSE06 than from r²SCAN. Before any ageing, eight cells of InGaZnO₄ that were three times as large had mean gaps at Γ 11 ± 4% narrower in r²SCAN and 7 ± 2% in HSE06 than eight of this size (with standard errors). So the gap isn't converged in size, probably since a larger cell holds a deeper tail state. In r²SCAN those cells were 1.3 ± 0.8% denser, and their mean bonds 0.1 to 0.2% longer. For ten cells drawn at random across the films, r²SCAN in VASP (at 600 eV, with its own PAW datasets) gave gaps at Γ 1.2 to 2.7% narrower than our DFT code's, and pressures of 0.8 to 1.1 GPa, which our DFT code's stiffnesses turn into 0.8 to 1.2% more volume. With harder datasets, at 750 eV and Γ alone, one of them had −0.6 GPa.", "lab_check": "Against measured films, r²SCAN's densities of InGaZnO₄, In₂O₃ and Ga₂O₃ were 2.3% off and the peaks of six bond lengths 0.9% (root mean squares), within our bars of 5 and 2%. Ten measured gaps, of eight compositions from In:Ga:Zn 1:0:1 to Ga₂O₃, were compared with the nearest of ours. On average HSE06's were 21% too narrow, which misses our bar of 15%, r²SCAN's 56%, TASK's 25% and those of G₀W₀ on r²SCAN 6%, while HISS's were 8% too wide, DD-PBE0's 9% and DD-RSH-CAM's 34%. A measured gap is an extrapolated onset, which leaves out the tail states that set these. HSE06's changes with composition were off by 18% of the measured changes (0.14 eV), within our bar of 50%. With no bar set, for InGaZnO₄ and Ga₂O₃ the root of DD-PBE0's ε∞ was 3 to 5% under the refractive index at 620 to 980 nm, and that ε∞ with the ions' part was 1 and 10% over the static permittivity. The masses and edges weren't checked.", "cell": 1, "structure_in_r²SCAN": {"cube's_side_Å": 13.0706, "positions_Å": ["In 12.701 0.490 10.534", "In 9.240 8.540 8.089", "In 4.605 2.417 12.624", "In 9.211 4.921 8.877", "In 2.978 4.300 10.287", "In 7.764 9.732 2.467", "In 6.011 3.356 2.492", "In 3.577 2.708 7.638", "In 9.200 1.189 10.579", "In 6.235 5.740 11.021", "In 11.863 3.621 9.725", "In 2.597 3.437 1.652", "In 2.963 0.393 10.091", "In 11.492 8.836 11.219", "In 5.930 6.891 3.680", "In 1.918 8.017 8.933", "In 9.028 11.731 6.154", "In 1.563 12.112 7.388", "In 10.044 12.775 2.384", "In 11.781 12.752 5.248", "In 10.508 8.062 1.248", "In 12.820 2.301 2.747", "In 8.805 11.003 12.627", "In 5.439 11.581 4.758", "In 6.821 9.018 6.095", "In 12.280 11.346 0.733", "In 2.147 12.725 13.057", "In 4.770 6.279 7.533", "In 11.991 10.190 7.723", "In 0.524 6.113 11.463", "In 6.390 12.673 10.918", "In 6.760 0.647 7.784", "In 3.786 9.484 2.045", "In 0.944 10.742 10.356", "In 10.291 5.248 12.577", "In 10.841 4.453 5.943", "Ga 1.166 9.442 4.079", "Ga 6.132 8.575 9.590", "Ga 0.046 5.301 1.565", "Ga 8.707 7.743 11.281", "Ga 7.854 5.861 1.098", "Ga 3.065 7.511 11.965", "Ga 4.800 11.056 8.220", "Ga 10.252 4.487 2.650", "Ga 7.135 0.115 1.805", "Ga 3.859 10.131 11.195", "Ga 10.971 2.068 0.159", "Ga 1.257 12.360 3.394", "Ga 0.016 2.096 7.029", "Ga 8.962 7.284 4.504", "Ga 6.282 3.023 9.661", "Ga 4.360 4.519 5.177", "Ga 12.151 7.007 4.024", "Ga 11.070 9.905 3.951", "Ga 0.935 2.842 12.135", "Ga 10.390 1.134 8.022", "Ga 4.093 0.379 2.369", "Ga 1.754 6.807 6.179", "Ga 5.501 1.783 4.924", "Ga 5.459 11.273 0.382", "Zn 9.877 11.267 9.764", "Zn 8.181 2.520 0.703", "Zn 0.615 8.286 1.101", "Zn 4.559 5.983 1.152", "Zn 12.092 6.726 8.363", "Zn 3.878 8.897 5.641", "Zn 7.502 4.561 5.558", "Zn 2.561 6.590 3.474", "Zn 0.978 4.371 4.680", "Zn 5.879 8.235 13.044", "Zn 2.340 1.586 4.814", "Zn 8.839 1.897 4.179", "O 2.769 5.424 5.261", "O 12.759 2.017 8.841", "O 12.710 7.476 10.202", "O 12.100 9.245 0.250", "O 8.497 12.198 10.887", "O 12.639 12.025 7.008", "O 9.875 2.564 9.072", "O 1.081 11.127 4.731", "O 9.648 6.083 1.677", "O 6.871 8.206 11.294", "O 0.420 6.192 4.897", "O 4.669 0.759 11.329", "O 5.713 12.637 2.881", "O 0.091 0.639 4.038", "O 2.784 11.634 11.298", "O 7.374 10.911 5.320", "O 1.125 9.992 8.258", "O 4.712 6.561 12.336", "O 9.796 0.156 4.530", "O 1.565 7.166 12.971", "O 4.603 9.666 9.479", "O 2.487 6.403 10.502", "O 8.257 11.687 2.392", "O 9.950 3.483 4.151", "O 7.261 8.486 3.944", "O 5.705 4.828 6.367", "O 0.932 12.232 1.604", "O 1.071 12.633 9.385", "O 3.221 1.350 1.008", "O 9.319 1.702 12.507", "O 4.536 4.041 1.081", "O 9.001 7.042 9.557", "O 2.710 3.552 12.285", "O 11.492 1.153 1.658", "O 12.073 2.176 11.739", "O 5.361 7.534 5.699", "O 10.381 4.648 10.675", "O 5.892 9.746 1.349", "O 3.458 12.330 8.213", "O 5.507 10.889 11.661", "O 9.468 9.565 11.012", "O 11.262 8.291 7.691", "O 11.917 10.427 9.932", "O 5.033 4.946 3.550", "O 0.130 11.892 12.007", "O 8.755 9.210 0.697", "O 2.918 0.013 3.775", "O 1.791 5.375 2.173", "O 6.275 1.784 0.883", "O 5.748 0.285 5.899", "O 10.380 12.066 0.333", "O 7.035 2.751 4.563", "O 0.611 3.102 0.914", "O 0.653 4.144 10.708", "O 0.822 6.726 7.730", "O 1.654 2.917 3.560", "O 2.217 8.136 4.843", "O 7.793 5.892 4.135", "O 7.333 4.509 9.662", "O 8.772 0.379 7.353", "O 10.780 0.070 9.595", "O 3.950 2.711 5.613", "O 6.449 6.910 1.482", "O 8.041 5.949 12.287", "O 3.829 11.758 1.125", "O 11.411 1.363 6.544", "O 5.513 6.856 9.365", "O 1.490 1.119 11.653", "O 7.003 12.290 0.130", "O 9.879 8.643 3.272", "O 5.611 2.331 8.087", "O 3.900 9.027 12.790", "O 8.516 1.277 2.279", "O 4.261 10.069 3.986", "O 4.664 1.978 3.287", "O 7.179 9.105 8.217", "O 10.597 6.227 4.603", "O 1.674 9.352 2.294", "O 11.539 11.242 2.788", "O 2.798 2.327 9.437", "O 3.199 7.677 7.277", "O 12.814 3.586 5.967", "O 7.205 1.436 10.007", "O 12.502 8.807 4.338", "O 3.550 4.698 8.287", "O 1.667 1.280 6.652", "O 7.696 4.136 1.627", "O 2.263 9.043 10.750", "O 12.363 5.428 12.982", "O 8.945 4.508 6.813", "O 12.374 7.074 2.144", "O 4.061 7.370 2.506", "O 5.164 3.783 10.966", "O 10.310 7.363 12.265", "O 9.754 10.659 7.939", "O 6.170 12.084 8.870", "O 4.945 10.341 6.549", "O 12.154 4.362 2.875", "O 8.694 8.046 6.147", "O 10.303 3.653 0.912", "O 11.298 4.989 8.098", "O 10.796 10.817 5.485"], "greatest_shear_stress_from_being_held_cubic_GPa": 2.0}, "network_in_r²SCAN": {"percent_of_atoms_by_their_number_of_bonds": {"In": {"5": 47, "6": 53}, "Ga": {"4": 62, "5": 38}, "Zn": {"4": 67, "5": 33}, "O": {"2": 1, "3": 49, "4": 50}}, "bonds'_quartiles_Å": {"In–O": [2.111, 2.163, 2.233], "Ga–O": [1.841, 1.873, 1.924], "Zn–O": [1.947, 2.012, 2.086]}, "percent_of_linked_polyhedra_that_share": {"a corner": 77, "an edge": 22, "a face": 1}, "radius_of_a_cell's_widest_void_to_the_nuclei_Å": 2.5, "Bragg_strength": 0.2, "percent_of_crystal-like_atoms": 6, "mean_Bader_charges_e": {"In": 1.95, "Ga": 1.94, "Zn": 1.33, "O": -1.3}}, "edge_states_in_HSE06": {"highest_filled": {"atoms_that_it_is_spread_over": 15, "percent_on": {"In": 4, "Ga": 1, "Zn": 11, "O": 84}}, "lowest_empty": {"atoms_that_it_is_spread_over": 155, "percent_on": {"In": 30, "Ga": 11, "Zn": 6, "O": 52}}}, "warnings_on_these_values": ["permittivities: soft_polar_mode"], "values": {"gap, in eV": {"r²SCAN": 1.32, "TASK": 2.26, "HSE06": 2.41, "HISS": 3.31, "DD-PBE0": 3.26, "DD-RSH-CAM": 4.03, "G₀W₀ on r²SCAN": 2.87}, "valence edge against a reference at the O atoms, in eV": {"r²SCAN": -10.21, "TASK": -10.69, "HSE06": -11.02, "HISS": -12.02, "DD-PBE0": -11.55, "DD-RSH-CAM": -12.34}, "conduction edge against a reference at the O atoms, in eV": {"r²SCAN": -8.89, "TASK": -8.43, "HSE06": -8.61, "HISS": -8.71, "DD-PBE0": -8.28, "DD-RSH-CAM": -8.31}, "electron's effective mass, in m₀": {"r²SCAN": 0.227, "TASK": 0.28, "HSE06": 0.25}, "optical permittivity ε∞": {"r²SCAN": 4.12, "DD-PBE0": 3.73}, "ions' part of the static permittivity": {"r²SCAN": 9.9}, "density, in g/cm³": {"r²SCAN": 6.12}, "mean In–O bond, in Å": {"r²SCAN": 2.182}, "mean Ga–O bond, in Å": {"r²SCAN": 1.896}, "mean Zn–O bond, in Å": {"r²SCAN": 2.025}, "mean number of bonds of In": {"r²SCAN": 5.53}, "mean number of bonds of Ga": {"r²SCAN": 4.38}, "mean number of bonds of Zn": {"r²SCAN": 4.33}, "mean number of bonds of O": {"r²SCAN": 3.49}}, "ageing_in_r²SCAN": {"trials": 382, "of_which_lowered_the_cell": 2, "lower_forms_taken": 1, "each_cell's_fall_in_energy_eV": [0.08], "like_trials_afterwards_at_random_sites": 24, "falls_of_over_0.04_eV_in_those": []}, "note_on_the_runs": "A run of the ageing, or of its test, holds dozens to hundreds of relaxations, of which only the longest gives the steps and atoms below. A figure in a warning there is one run's.", "run_times": ["anneals by molecular dynamics, and relaxations with a learned potential, and not DFT, 7 runs (174 atoms): 110 to 1,109 s each on one shared H100.", "r²SCAN relaxation of the atoms and the volume, in our DFT code (174 atoms): 38 s on 16 vCPUs (AMD EPYC).", "r²SCAN relaxations that age the cell, in our DFT code, 2 runs (175 atoms): 152 to 1,214 s each on one H200.", "r²SCAN relaxation of the atoms and the volume, in our DFT code (174 atoms): 9 s on one H200.", "permittivities by perturbation theory, in r²SCAN and then DD-PBE0, in our DFT code (174 atoms): 180 s on one H200.", "single points in r²SCAN, TASK, HSE06, HISS, DD-PBE0, DD-RSH-CAM, with the search for lower states, in our DFT code (174 atoms): 215 s on one H200.", "G₀W₀ on r²SCAN, in our DFT code (174 atoms): 43 s on one H200.", "effective masses by perturbation theory, in r²SCAN, TASK and HSE06, in our DFT code (174 atoms): 27 s on one H200.", "r²SCAN relaxations that test the cell's ageing, in our DFT code (173 atoms): 105 s on one H200."]}